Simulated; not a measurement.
{"formula": "La2MnVS6", "space_group": "P2_1/c", "property": "magnetic ground state among collinear orders", "method": {"name": "r²SCAN", "program": "dft", "known_error": "On metals of V to Ni other than oxides and halides in our tests, it told rightly whether a magnet has a net moment or is an antiferromagnet in 82 of 96, made strong magnets' net moments 14% too large on average, and gave moments to 13 of 22 that have no magnetic order. Its competing phases and elements may have used any of our builds. Put on one zero, their energies agreed within 0.13 meV per atom in nine of ten, but about one magnetic run in fifty ended in another state."}, "notes": ["The moments are spins alone, and a site's is that within a sphere whose radius is about 0.4 of its atom's shortest bond.", "A label such as S1 counts that element's sites, in the structure's order.", "The polarisation is averaged over about 0.1 eV.", "r²SCAN can give a metal moments that are too large, or that the real one lacks, and can choose the wrong order."], "caution": "Some of these results are doubtful; see the notes after them.", "values": {"magnetic_order": "ferromagnetic", "kind_of_order_is_decided_in_this_method": true, "net_moment_μB_per_formula_unit": 6.0, "magnetisation_T": 0.33, "site_moments_μB": {"Mn": 3.82, "V": 1.62, "S1": -0.05}, "spin_polarisation_at_fermi_level_percent": 100, "whole_band_gap_of_the_insulating_spin_eV": 1.39, "list_of_orders": [{"order": "parallel spins", "energy_meV_per_magnetic_atom": 0}, {"order": "spins opposed in none of the Mn–V pairs at 4.57 Å, half at 4.81 Å and none of the Mn–Mn pairs at 6.42 Å", "energy_meV_per_magnetic_atom": 7.5}, {"order": "spins opposed in none of the Mn–V pairs at 4.57 Å, half at 4.81 Å and all of the Mn–Mn pairs at 6.42 Å", "energy_meV_per_magnetic_atom": 8.2}, {"order": "Mn opposed to V (spins opposed in all of the Mn–V pairs at 4.57 Å, all at 4.81 Å and none of the Mn–Mn pairs at 6.42 Å)", "energy_meV_per_magnetic_atom": 63}]}, "structure": {"cell": {"a": 6.416, "b": 7.18, "c": 11.149, "beta": 124.96}, "sites": [["La", "4e", 0.2862, 0.0975, 0.7494], ["Mn", "2a", 0, 0, 0], ["V", "2d", 0.5, 0, 0.5], ["S", "4e", 0.1457, 0.0209, 0.249], ["S", "4e", 0.2393, 0.6837, 0.049], ["S", "4e", 0.3641, 0.191, 0.0467]], "relaxed_in": "r²SCAN", "starting_structure": "a calculated one from the Alexandria database"}, "ground_state": {"method": "r²SCAN", "program": "dft", "energy_above_hull_meV_per_atom": 22}, "notes_on_the_results": {"notes": ["By their coarse meshes of k-points, the list's energies can be several meV off.", "The pairs that S bridges at over 140° are Mn–S–V at 4.57 Å (147°) and 4.81 Å (145 to 146°).", "This is the lowest state found from 18 collinear starts. The list's distances and energies, per Mn or V atom, are from rougher runs with fewer k-points, on the structure relaxed from parallel spins. With the two compared states relaxed and with the full k-points, the best other state of short period (spins opposed in none of the Mn–V pairs at 4.57 Å, half at 4.81 Å and all of Mn–Mn at 6.42 Å) lies 8.1 meV per Mn or V atom higher. An order that turns over less often, as with two layers up and two down, or unevenly, as with one spin in four, lies closer to parallel spins, at +5.2 meV per Mn or V atom with the full k-points, but isn't counted as the best other state. The list leaves out further states, from +13.4 up.", "It is a half-metal, with its gap in the minority spin.", "The ground state's bands, in r²SCAN, touch or overlap only slightly, and that functional can close a real gap."]}}